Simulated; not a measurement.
{"material": "amorphous SiO₂/largely crystalline HfO₂ with an oxide layer of 75% Ba and 25% Tb", "family": "dipole layers between amorphous silica and largely crystalline hafnia", "design": {"dopant": "Tb", "codopant": "Ba", "share": 75}, "added_cations_1e14_per_cm2": {"Ba": 5.44, "Tb": 1.81}, "method": "Learned potentials made this structure. NEP89 quenched the two films, and PET-MAD relaxed them, and then, with every mass set to 25 u, melted the middle of the stack at 5000 K, held it at 3200 K for 4.5 ps, cooled it to 1400 K in 9 ps and then to 100 K, and relaxed it. r²SCAN in our DFT code at 500 eV (PAW, Γ point, dipole correction) then relaxed it for up to 12 steps, towards 0.12 eV/Å. Atoms tagged 0 stayed where the potentials put them, and those tagged 2 moved as one body. The undoped stacks' and crystalline oxides' values were calculated beforehand in our DFT code, with the same PAW files. A threshold shift is the vacuum step of a blank, which is the same stack with a layer of HfO₂, less this stack's. The learned potential is poor for open 4f shells, so it melted Y in place of Tb, and only the DFT relaxation tells the two apart. There Tb is trivalent, with its 4f electrons held in the core, so their levels are left out of the gap.", "check_against_measurements": "This method missed its check: for six elements, differences between mean shifts were 0.32 V off, where 0.25 was allowed and predicting no change gives 0.44. That supports a large change's direction, and not its size. The other quantities are unchecked. No measured shift was compared for Ba. No measured shift was compared for Tb.", "limits": "There is no silicon channel, gate metal or fixed charge, and the layer was put at the interface by hand. The potentials have no explicit long-range electrostatics. PET-MAD's energies favour large dipoles more than r²SCAN's do, so it probably exaggerates differences between layers. The slab's free faces can set its gap. The melt's height is fixed by an assumed volume for each oxide, which the added thickness mostly repeats.", "note": "This is one small glass. Its step scatters from glass to glass by 0.6 to 1.2 V, depending on the layer, so only the mean of many is a prediction. A state's shares are as our DFT code divides it among the atoms, and another division would give other shares.", "caution": "Some of these results are doubtful; see the notes after them.", "zero_of_the_shifts": "The blank only adds HfO₂ to HfO₂, which should shift nothing, yet its vacuum step lies 0.26 ± 0.05 V from that of the stack with no layer, for an unknown cause. So the zero of these shifts is unsure by about that much, and those from the blank were mostly more negative than the measured ones.", "threshold_shift_of_all_cells_V": {"mean": -1.059, "standard_error": 0.084, "cells": 127, "mean_from_the_stack_with_no_layer": -0.798}, "r2SCAN": {"vacuum_step_hafnia_less_silica_eV": -0.508, "slab_gap_eV": 4.254, "highest_filled_state_shares": {"O": 0.94, "Si": 0.03, "Hf": 0.0, "Ba": 0.01, "Tb": 0.01}, "lowest_empty_state_shares": {"O": 0.51, "Si": 0.05, "Hf": 0.35, "Ba": 0.08, "Tb": 0.01}, "threshold_shift_V": -1.353, "largest_force_left_eV_per_angstrom": 0.102, "dopants": {"Ba": {"effective_coordination_number": 5.39, "oxygen_bond_angstrom": 2.724, "share_of_its_oxygens_on_Si": 0.4, "share_of_its_oxygens_on_Hf": 0.56}, "Tb": {"effective_coordination_number": 5.67, "oxygen_bond_angstrom": 2.275, "share_of_its_oxygens_on_Si": 0.2, "share_of_its_oxygens_on_Hf": 0.7}}, "Si_O_Si_bridges": 45, "oxygens_on_one_Si": 6, "O_O_bonds": 0}, "structure_from_the_learned_potentials": {"cell_angstrom": [10.5, 10.5, 30.0], "elements": "O O O O Si O Si O O O O O Si O O Si Si Si O Si Si O O O Si O Si O O Si O O O Si O O O O O Si Si O O Si O O O O O Si Si O O O O O O Si Si O Si O O O Si Si O O Si O O Si O Hf Hf O O O O O O O O O O O O Hf O O Hf Hf O O O Hf Hf O O Hf O Hf Hf O Hf Hf Hf Hf O O Hf O Hf O O O O O O O O O O Hf O O O O Hf Hf Hf Hf O O O O Hf O Hf O O Hf O O O Ba O Ba O Ba O Tb Ba O Tb O O Ba O O Ba", "tags": "01001111001000010100011011110001001000001110110010001011111100011010110121211222221112211222122211121112112111222212111121112122211212222221211111111111111111111", "positions_angstrom": [[7.958, 3.794, 7.821], [6.129, 8.468, 10.168], [5.118, 6.359, 5.521], [9.864, 5.05, 6.27], [2.866, 9.775, 9.711], [0.717, 2.867, 9.876], [3.479, 4.111, 11.317], [7.601, 9.193, 12.114], [9.252, 0.925, 7.972], [0.346, 1.408, 5.839], [4.483, 2.813, 11.648], [6.62, 9.999, 7.835], [1.799, 3.466, 8.783], [5.679, 4.941, 7.61], [5.818, 0.955, 5.662], [1.186, 8.371, 11.728], [1.825, 1.175, 6.517], [7.108, 7.877, 11.268], [1.164, 7.209, 6.728], [4.845, 2.131, 6.212], [5.746, 4.946, 5.977], [6.407, 3.309, 9.88], [6.275, 1.094, 11.854], [1.703, 10.051, 6.522], [0.992, 1.411, 10.504], [4.384, 6.931, 13.925], [7.287, 3.846, 13.893], [7.114, 3.423, 12.317], [5.318, 7.782, 7.85], [0.31, 5.913, 7.302], [3.46, 8.271, 6.176], [2.218, 4.171, 12.23], [8.858, 8.914, 9.001], [5.643, 9.071, 8.784], [2.573, 8.982, 11.108], [2.117, 8.838, 8.601], [7.311, 4.863, 5.512], [4.976, 3.59, 5.46], [1.847, 2.175, 7.805], [2.095, 8.552, 7.002], [9.507, 7.538, 9.581], [0.239, 9.484, 12.505], [7.95, 0.529, 10.168], [9.296, 1.217, 6.343], [8.747, 4.453, 14.16], [3.105, 3.925, 9.675], [4.357, 10.012, 9.102], [9.771, 6.56, 8.327], [8.346, 7.032, 10.627], [6.4, 3.652, 8.294], [5.002, 7.804, 6.25], [8.697, 2.614, 5.766], [0.308, 7.738, 10.501], [8.28, 0.032, 5.793], [0.003, 0.204, 10.044], [8.835, 0.828, 12.702], [4.552, 5.34, 11.683], [9.133, 10.491, 9.232], [7.68, 0.285, 11.731], [1.418, 7.307, 12.869], [6.719, 10.214, 6.197], [3.318, 1.574, 5.939], [5.481, 2.404, 7.722], [0.82, 1.519, 12.108], [10.422, 0.498, 13.024], [8.514, 4.124, 6.324], [2.423, 0.802, 10.038], [6.064, 8.851, 5.573], [6.062, 2.692, 11.347], [6.505, 6.914, 12.373], [1.253, 4.799, 8.034], [5.271, 6.001, 12.999], [6.183, 2.481, 22.716], [0.753, 0.81, 19.422], [7.648, 2.478, 24.108], [1.868, 2.523, 19.941], [1.263, 6.069, 18.537], [0.93, 5.981, 22.719], [0.93, 9.486, 22.716], [0.933, 2.484, 22.725], [8.906, 9.494, 22.518], [3.694, 7.735, 24.475], [4.681, 9.654, 18.494], [0.722, 6.035, 15.331], [3.408, 6.975, 16.745], [6.5, 4.227, 24.538], [3.657, 9.495, 22.519], [0.826, 4.103, 18.863], [4.462, 2.007, 18.401], [3.692, 4.233, 24.485], [5.07, 7.729, 23.009], [7.652, 5.978, 24.107], [9.928, 2.466, 18.86], [1.255, 7.734, 24.528], [8.908, 2.482, 22.526], [5.064, 0.731, 23.008], [8.648, 2.712, 20.378], [3.061, 4.164, 18.65], [3.362, 2.544, 15.434], [10.314, 0.734, 23.01], [7.221, 2.29, 19.091], [6.122, 6.01, 20.366], [8.864, 9.29, 20.374], [6.505, 7.729, 24.534], [3.962, 9.344, 20.371], [2.796, 2.513, 17.22], [7.653, 9.483, 24.105], [3.874, 2.639, 20.283], [10.048, 9.735, 18.839], [9.463, 5.347, 18.378], [2.402, 5.981, 24.105], [6.18, 9.48, 22.719], [2.401, 2.482, 24.113], [8.94, 4.233, 24.482], [10.234, 4.221, 20.813], [1.248, 0.731, 24.537], [1.078, 3.523, 17.008], [2.964, 7.923, 19.352], [7.725, 7.298, 20.047], [6.687, 0.131, 16.762], [8.939, 0.731, 24.483], [10.16, 7.712, 20.896], [4.941, 4.262, 20.853], [9.254, 6.012, 20.305], [6.497, 0.731, 24.534], [9.756, 0.78, 20.9], [3.69, 0.734, 24.481], [1.252, 4.235, 24.54], [10.317, 7.734, 23.006], [6.093, 0.646, 18.547], [10.442, 6.778, 16.925], [10.316, 4.231, 23.014], [2.25, 10.311, 20.111], [8.907, 5.984, 22.522], [8.944, 7.735, 24.475], [3.66, 5.979, 22.522], [2.401, 9.486, 24.103], [3.657, 2.486, 22.527], [5.064, 4.228, 23.013], [1.681, 0.843, 17.555], [6.181, 5.977, 22.723], [3.33, 6.21, 18.473], [7.674, 4.619, 20.418], [5.443, 5.983, 18.525], [7.22, 10.039, 19.731], [5.904, 8.036, 16.484], [4.818, 0.836, 20.792], [5.039, 0.981, 14.551], [3.614, 9.395, 15.521], [7.381, 4.161, 17.166], [6.924, 2.742, 15.0], [2.648, 9.328, 17.434], [9.317, 6.802, 13.643], [0.876, 8.479, 16.485], [2.509, 7.549, 14.773], [5.11, 7.687, 20.939], [0.191, 0.821, 14.533], [0.979, 3.52, 14.238], [6.108, 5.025, 14.024], [8.653, 7.294, 16.218], [9.373, 10.473, 16.457]]}, "structure_after_r2SCAN": {"cell_angstrom": [10.5, 10.5, 30.0], "elements": "O O O O Si O Si O O O O O Si O O Si Si Si O Si Si O O O Si O Si O O Si O O O Si O O O O O Si Si O O Si O O O O O Si Si O O O O O O Si Si O Si O O O Si Si O O Si O O Si O Hf Hf O O O O O O O O O O O O Hf O O Hf Hf O O O Hf Hf O O Hf O Hf Hf O Hf Hf Hf Hf O O Hf O Hf O O O O O O O O O O Hf O O O O Hf Hf Hf Hf O O O O Hf O Hf O O Hf O O O Ba O Ba O Ba O Tb Ba O Tb O O Ba O O Ba", "tags": "01001111001000010100011011110001001000001110110010001011111100011010110121211222221112211222122211121112112111222212111121112122211212222221211111111111111111111", "positions_angstrom": [[7.958, 3.794, 7.821], [6.116, 8.45, 10.163], [5.118, 6.359, 5.521], [9.864, 5.05, 6.27], [2.863, 9.767, 9.722], [0.723, 2.852, 9.88], [3.428, 4.105, 11.329], [7.531, 9.207, 12.122], [9.252, 0.925, 7.972], [0.346, 1.408, 5.839], [4.451, 2.828, 11.637], [6.62, 9.999, 7.835], [1.799, 3.466, 8.783], [5.679, 4.941, 7.61], [5.818, 0.955, 5.662], [1.162, 8.322, 11.711], [1.825, 1.175, 6.517], [7.088, 7.875, 11.276], [1.164, 7.209, 6.728], [4.845, 2.131, 6.212], [5.746, 4.946, 5.977], [6.4, 3.328, 9.882], [6.256, 1.12, 11.837], [1.703, 10.051, 6.522], [0.998, 1.398, 10.518], [4.354, 7.016, 13.88], [7.095, 3.791, 13.955], [7.049, 3.476, 12.338], [5.318, 7.782, 7.85], [0.31, 5.913, 7.302], [3.46, 8.271, 6.176], [2.154, 4.109, 12.224], [8.858, 8.914, 9.001], [5.643, 9.071, 8.784], [2.552, 8.976, 11.12], [2.117, 8.838, 8.601], [7.311, 4.863, 5.512], [4.976, 3.59, 5.46], [1.847, 2.175, 7.805], [2.095, 8.552, 7.002], [9.506, 7.54, 9.578], [0.159, 9.415, 12.437], [7.934, 0.512, 10.158], [9.296, 1.217, 6.343], [8.559, 4.312, 14.36], [3.091, 3.935, 9.675], [4.357, 10.012, 9.102], [9.771, 6.56, 8.327], [8.352, 7.053, 10.642], [6.4, 3.652, 8.294], [5.002, 7.804, 6.25], [8.697, 2.614, 5.766], [0.338, 7.709, 10.443], [8.28, 0.032, 5.793], [0.008, 0.204, 10.028], [8.821, 0.825, 12.67], [4.463, 5.365, 11.686], [9.132, 10.491, 9.235], [7.645, 0.295, 11.722], [1.363, 7.238, 12.834], [6.719, 10.214, 6.197], [3.318, 1.574, 5.939], [5.481, 2.404, 7.722], [0.823, 1.441, 12.125], [10.385, 0.416, 13.006], [8.514, 4.124, 6.324], [2.428, 0.797, 10.041], [6.064, 8.851, 5.573], [6.029, 2.719, 11.353], [6.483, 6.871, 12.34], [1.253, 4.799, 8.034], [5.204, 6.025, 12.986], [5.97, 2.25, 22.71], [0.532, 0.563, 19.367], [7.434, 2.248, 24.102], [1.664, 2.248, 19.922], [1.134, 5.815, 18.443], [0.716, 5.751, 22.713], [0.717, 9.255, 22.709], [0.719, 2.254, 22.719], [8.692, 9.264, 22.512], [3.481, 7.504, 24.468], [4.566, 9.368, 18.513], [0.606, 5.834, 15.255], [3.341, 6.694, 16.695], [6.287, 3.996, 24.532], [3.444, 9.265, 22.513], [0.65, 3.868, 18.853], [4.249, 1.71, 18.388], [3.479, 4.003, 24.479], [4.857, 7.499, 23.003], [7.439, 5.748, 24.101], [9.723, 2.256, 18.842], [1.042, 7.503, 24.522], [8.695, 2.252, 22.52], [4.851, 0.501, 23.002], [8.468, 2.471, 20.384], [2.887, 3.889, 18.659], [3.193, 2.35, 15.441], [10.101, 0.504, 23.004], [7.008, 2.041, 19.142], [5.94, 5.765, 20.366], [8.652, 9.052, 20.368], [6.292, 7.499, 24.528], [3.789, 9.084, 20.373], [2.6, 2.244, 17.212], [7.439, 9.252, 24.098], [3.671, 2.398, 20.274], [9.792, 9.51, 18.8], [9.303, 5.166, 18.342], [2.189, 5.751, 24.098], [5.966, 9.25, 22.713], [2.188, 2.252, 24.107], [8.727, 4.003, 24.476], [10.045, 3.999, 20.796], [1.035, 0.501, 24.531], [0.904, 3.294, 16.999], [2.842, 7.622, 19.339], [7.537, 7.072, 20.027], [6.554, -0.07, 16.756], [8.726, 0.5, 24.477], [9.969, 7.484, 20.883], [4.747, 4.021, 20.84], [9.067, 5.791, 20.29], [6.284, 0.501, 24.528], [9.583, 0.544, 20.886], [3.477, 0.504, 24.475], [1.038, 4.005, 24.533], [10.104, 7.504, 23.0], [5.925, 0.393, 18.538], [10.308, 6.531, 16.862], [10.103, 4.0, 23.008], [2.066, 10.002, 19.92], [8.694, 5.754, 22.516], [8.731, 7.505, 24.469], [3.446, 5.749, 22.516], [2.188, 9.256, 24.097], [3.444, 2.256, 22.521], [4.851, 3.997, 23.007], [1.424, 0.6, 17.495], [5.968, 5.747, 22.716], [3.194, 5.937, 18.423], [7.501, 4.386, 20.384], [5.302, 5.703, 18.518], [6.998, 9.815, 19.794], [5.754, 7.803, 16.432], [4.585, 0.592, 20.797], [4.847, 0.767, 14.518], [3.482, 9.237, 15.584], [7.203, 3.852, 17.242], [6.593, 2.648, 14.953], [2.498, 9.121, 17.523], [9.254, 6.565, 13.569], [0.805, 8.201, 16.5], [2.4, 7.412, 14.798], [4.933, 7.443, 20.94], [0.141, 0.656, 14.53], [0.904, 3.354, 14.266], [5.978, 5.036, 14.04], [8.625, 7.282, 16.103], [9.254, 10.019, 16.341]]}, "notes_on_the_results": {"known_limit": "Where our DFT code holds a lanthanide's 4f shell in the core, it uses pslibrary's PAW files with an added f projector. That projector was set by agreement with VASP, so a repeat in VASP isn't wholly independent. "}, "run_times": ["melt and quench of 2 cells with the learned potential PET-MAD, 64 runs (161 atoms): 2,252 to 5,806 s each on 4 vCPUs (AMD EPYC, Intel Xeon).", "r²SCAN relaxation in our DFT code, 127 runs (161 atoms): 147 to 1,047 s each on 16 vCPUs (AMD EPYC, Intel Xeon).", "HSE06 single point in our DFT code, 4 runs (161 atoms): 501 to 868 s each on 16 vCPUs (AMD EPYC, Intel Xeon)."]}